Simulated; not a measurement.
{"formula": "La3NiPd2Sn3", "space_group": "P-62m", "property": "Mössbauer parameters", "of": {"nucleus": "119Sn"}, "method": {"name": "r²SCAN", "program": "dft", "known_error": "In our tests its isomer shifts missed 27 measured ones by 0.12 mm/s on average, and its splittings were typically a quarter off, and too large for tin(II)."}, "notes": ["The parameters are for atoms at rest. Velocities are for the γ ray of 23.87 keV. The splitting has the sign of eQVzz, for the excited level's tabulated quadrupole moment Q of −132 mb (Stone, IAEA, INDC(NDS)-0833, 2021).", "The isomer shift is against CaSnO₃ or SnO₂, from the density at the nucleus by a straight line that is fitted to the measured shifts of 27 sites. How well it ranks similar crystals hasn't been tested.", "Spin–orbit coupling is left out, which can move the gradients at and beside Sn. In our tests it moved some heavy elements' by next to nothing, and Bi's in Bi₂Se₃ by over half."], "values": {"sites": {"Sn": {"isomer_shift_mm_per_s": 1.84, "quadrupole_splitting_mm_per_s": -0.76, "Vzz_1e21_V_per_m2": 9.12, "asymmetry": 0.04, "Vzz_axis": "at right angles to c"}}}, "structure": {"cell": {"a": 7.684, "c": 4.119}, "sites": [["La", "3f", 0.4117, 0, 0], ["Ni", "1a", 0, 0, 0], ["Pd", "2d", "1/3", "2/3", 0.5], ["Sn", "3g", 0.7619, 0, 0.5]], "relaxed_in": "r²SCAN", "starting_structure": "a calculated one from the Open Quantum Materials Database"}, "ground_state": {"method": "r²SCAN", "program": "dft", "energy_above_hull_meV_per_atom": 0, "magnetic_order": "none"}, "notes_on_the_results": {"notes": ["By Löwdin's projections, Sn's valence shell holds 1.39 s and 2.93 p electrons, of which the p orbital along the axis of Vzz holds 0.89 electrons, and the two across it 1.02 each on average. These counts move charge from anions to cations, so they compare only between sites with like neighbours, and to about 0.03 electron. In our tests an imbalance of under 0.2 electron followed the gradient poorly. In a few test crystals an s electron was worth about +3.6 mm/s of shift, and a p electron −0.4."]}, "run_times": {"this_property": ["r²SCAN single point with electric field gradients (9 atoms, 2,420 k-points): 35 s on 16 vCPUs (AMD EPYC).", "r²SCAN single point with electric field gradients (9 atoms, 1,296 k-points): 56 s on 4 vCPUs (AMD EPYC).", "r²SCAN single point (9 atoms, 588 k-points): 61 s on 4 vCPUs (AMD EPYC).", "Together these used 17 vCPU-minutes."]}}